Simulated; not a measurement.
{"formula": "KAlH4", "space_group": "Pnma", "property": "lattice thermal conductivity", "of": {"temperature_K": 300}, "method": {"name": "the phonons' Boltzmann equation with three-phonon, four-phonon and isotope scattering, and wave-like tunnelling between branches, on forces from r²SCAN", "program": "The DFT code, phono3py 4.13 and FourPhonon 1.3, with our own scripts for the force constants", "known_error": "In our tests near 300 K, some in PBEsol, crystals that were too anharmonic for this method or had imaginary modes came out at 0.3 to 4 times the measured value."}, "notes": ["The crystal is taken as perfectly ordered, and any mixing of its elements on one kind of site, as in a solid solution, would usually lower the conductivity, and greatly if their masses differ widely.", "Wavevectors q are in the reciprocal axes of the conventional cell.", "The remaining notes are on the crystal's structure and ground state.", "The gap in r²SCAN is typically 20 to 30% too narrow, by our tests."], "caution": "Some of these results are doubtful; see the notes after them.", "structure": {"cell": {"a": 8.788, "b": 5.701, "c": 7.268}, "sites": [["K", "4c", 0.1769, 0.25, 0.1636], ["Al", "4c", 0.0687, 0.25, 0.6811], ["H", "4c", 0.2129, 0.25, 0.5417], ["H", "4c", 0.4076, 0.25, 0.9272], ["H", "8d", 0.0802, 0.0198, 0.8127]], "relaxed_in": "r²SCAN", "starting_structure": "a calculated one from the Materials Project"}, "values": {"conductivity_W_per_m_K": null}, "ground_state": {"method": "r²SCAN", "program": "dft", "energy_above_hull_meV_per_atom": 0, "magnetic_order": "none"}, "notes_on_the_results": {"notes": ["The conductivity isn't settled, since the calculation gives its phonons a mean width of 43.0% of their frequencies, counting none as over 100%, which is too wide for the method, whose limit is 8%. That width may be the method's error, since the crystal has stiff bonds, with phonons up to 1849 cm⁻¹, and where such bonds swing, as in a molecular ion, this method can overstate four-phonon scattering. Without four-phonon scattering, whose calculated rates are unsure once they are so high, the mean width would be 7.8%. The fitted force constants give no imaginary phonon.", "The solution itself came to 0.95 W/(m K), as a mean over directions. That and the figures below may be far off, and count as no values. In our tests, crystals that were too anharmonic mostly came out at 0.4 to 0.9 times their measured conductivities, but CuI at 4 times. The force constants were fitted to the forces in 58 randomly displaced supercells, with Born charges found by perturbation theory with r²SCAN.", "By direction, the solution came to 1.04 W/(m K) along a, 0.93 along b and 0.90 along c.", "The heat capacity is 1.54 MJ/(m³ K). In displacements as large as classical thermal motion's, the cubic forces are 22% of the harmonic ones. The strongest bonds set that figure, which says little of a loosely held atom. Over all the modes, most of which carry little heat, the phonons' widths are on average 43.0% of their frequencies, and would be 7.8% without four-phonon scattering. Four-phonon collisions make 48% of the scattering of those that carry the heat.", "Half of the heat is carried by phonons below 36 cm⁻¹, and nine tenths below 110, in a spectrum that reaches 1849 and whose widest gap runs from 893 to 1726. Half is carried by free paths of over 5.6 nm, in modes that hold 0.62% of the heat capacity. Half is carried by phonons that are faster than 2.2 km/s, and half by those that live longer than 2.0 ps. These medians follow whichever modes still carry the heat, so more scattering can raise them.", "By frequency, in steps of 50 cm⁻¹ from zero, the shares of the heat are 69, 20, 5, 1, 0 and 1%, with 5% above 300. By branch, counted from the lowest at each wavevector, the first 6 carry 35, 21, 20, 2, 4 and 1%, and the other 66 together 17%.", "These are the 8 modes with the largest shares of the heat on this mesh of 245 wavevectors, each with its number of equivalent wavevectors, its frequency, speed and lifetime, and their joint share: branch 1 at q = (0, 1/7, 0), ×2, 17 cm⁻¹, 2.1 km/s, 17 ps, 5.8%; branch 3 at q = (1/5, 0, 0), ×2, 30 cm⁻¹, 3.8 km/s, 5.3 ps, 5.2%; branch 1 at q = (1/5, 1/7, 1/7), ×8, 26 cm⁻¹, 2.2 km/s, 3.8 ps, 3.6%; branch 1 at q = (0, 0, 1/7), ×2, 13 cm⁻¹, 1.9 km/s, 18 ps, 3.6%; branch 1 at q = (1/5, 0, 0), ×2, 20 cm⁻¹, 2.6 km/s, 7.6 ps, 3.3%; branch 3 at q = (0, 1/7, 1/7), ×4, 40 cm⁻¹, 3.6 km/s, 1.9 ps, 2.9%; branch 2 at q = (1/5, 0, 1/7), ×4, 27 cm⁻¹, 2.6 km/s, 3.6 ps, 2.6%; branch 1 at q = (1/5, 1/7, 0), ×4, 20 cm⁻¹, 1.8 km/s, 5.9 ps, 2.3%. The modes nearest Γ also stand for the longer waves that the mesh misses, so their shares, and those of the lowest frequencies, depend on the mesh. The four-phonon rates are sampled at random, so the lifetime and share of a mode that is scattered mostly that way can be far off.", "It would be 43% higher without four-phonon scattering, the same with one isotope of each element, and the same by relaxation times. Tunnelling between modes gives 72% of it, or 0.69 W/(m K), which is left out of the shares of the heat above. Our own correction for the longest sound waves, which phono3py's mesh samples poorly, gives 6% of the conductivity. In grains of 100 nm, whose walls scatter every phonon, it is 0.93 W/(m K), or 98% as much. That includes 0.69 W/(m K) of tunnelling, which was calculated again with the walls' scattering added to the modes' widths. Of the heat in those grains, tunnelling aside, half is carried below 39 cm⁻¹ and nine tenths below 123, and the lowest three branches carry 74%. With tunnelling, the conductivity within such a grain is 1.01 W/(m K) along a, 0.90 along b and 0.88 along c. Tunnelling isn't calculated again for the mean values without four-phonon scattering and with one isotope of each element, but is held at 0.69 W/(m K).", "By the fitted force constants, the lowest optical mode at Γ is 55 cm⁻¹, moving the atoms mostly along b, with 76% of its kinetic energy on K and 21% on Al; and the lowest mode of the waves that double the cell, at q = (0, 0, 1/2), is 39 cm⁻¹, moving the atoms mostly along b, with 66% of its kinetic energy on K and 30% on Al. Under 40 cm⁻¹ the fit can be off by tens of cm⁻¹, and can hide a weak instability. A mode can be low because its atoms are heavy, so these shares needn't show which atom is held most loosely.", "At 300 K its phonons are strongly damped. Heat then also shifts their frequencies, which is left out, and can change the value by a third or more. The widths and the four-phonon share may be too high, and the conductivity too low, since the crystal has stiff bonds, with phonons up to 1849 cm⁻¹, and where such bonds swing, as in a molecular ion, this method can overstate four-phonon scattering. Hydrogen's zero-point motion is large, and its effect on the force constants is left out. In our test, r²SCAN gave LiH 1.5 times its measured conductivity, and NaH 3 times a pressed pellet's.", "In its harmonic spectrum, by frozen waves, a mode at Γ or on the zone's boundary is too soft, beside the calculation's noise, to be sure of its frequency or that it's real."]}, "run_times": {"this_property": ["Drawing of randomly displaced supercells: 2 s on 4 vCPUs (Intel Xeon).", "r²SCAN single point, 62 runs: from 7 s (96 atoms, 6 k-points) to 23 s (120 atoms, 12 k-points) on 16 vCPUs (AMD EPYC), summing to 12 min.", "r²SCAN DFPT permittivity and Born charges with their ground state (24 atoms, 24 k-points, further k-points of its own for the field's response): 13 s on 16 vCPUs (AMD EPYC).", "phono3py and FourPhonon, phonon Boltzmann transport with three-phonon scattering and randomly sampled four-phonon processes, after a fit of force constants to given forces (24 atoms, 245 three-phonon q-points): 7.4 min on 16 vCPUs (AMD EPYC).", "Together these used 5.3 vCPU-hours."]}}